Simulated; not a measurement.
{"series": "ZrO2 with 4 X on cation sites and 2 anion vacancies, in a cell of 32 formula units, with the dopants in quasi-random arrangement 2, stress-free", "what_changes": "the element X", "about": "These values are gathered from the members' own records, and the series may have further members that aren't given here. A pair of members is compared in the methods that have both. The methods disagree on it if two put it in opposite orders, each by more than any stated margin, and it's otherwise too close to tell if one is within that margin. Signs are counted likewise. A percentage is null where the mean size is within the margin. Agreement between methods doesn't show that they're right.", "quantities": [{"quantity": "the monoclinic (P2₁/c) phase's energy over the polar phase's, in meV per formula unit"}, {"quantity": "the tetragonal (P4₂/nmc) phase's energy over the polar phase's, in meV per formula unit"}, {"quantity": "the polar phase's gap, in eV", "methods_and_checks": ["DFT, from structures that the learned potential PET-MAD proposed. Each semilocal functional has its own relaxations, and any other method is a single point on those of r²SCAN+rVV10. The gap counts a defect's level. The nearest checks against measurements follow. The HSE06 gap, against a film of Hf0.5Zr0.5O2: 6% too high on 1 value (mark 10%). This met our marks."], "agreement": {"margin": 0.03, "all methods": {"on_each_pair's_order": {"agree": 0, "disagree": 0, "too_close_to_tell": 3}}, "r²SCAN against r²SCAN+rVV10": {"on_each_pair's_order": {"agree": 2, "disagree": 0, "too_close_to_tell": 1}, "mean_difference": 0.0367, "mean_absolute_difference_as_percent_of_the_mean_size": 1.0}, "PBEsol against r²SCAN+rVV10": {"on_each_pair's_order": {"agree": 2, "disagree": 0, "too_close_to_tell": 1}, "mean_difference": -0.437, "mean_absolute_difference_as_percent_of_the_mean_size": 11.6}, "HSE06 against r²SCAN+rVV10": {"on_each_pair's_order": {"agree": 0, "disagree": 0, "too_close_to_tell": 3}, "mean_difference": 1.09, "mean_absolute_difference_as_percent_of_the_mean_size": 29.1}, "LDA against r²SCAN+rVV10": {"on_each_pair's_order": {"agree": 1, "disagree": 0}, "mean_difference": -0.465, "mean_absolute_difference_as_percent_of_the_mean_size": 12.4}}}, {"quantity": "the barrier to uniform reversal across the cation planes, in meV per formula unit"}, {"quantity": "the barrier on the lowest free path found, in meV per formula unit"}, {"quantity": "the polarisation that reverses across the cation planes, in μC/cm²", "methods_and_checks": ["DFT, from structures that the learned potential PET-MAD proposed. Each semilocal functional has its own relaxations, and any other method is a single point on those of r²SCAN+rVV10. The nearest checks against measurements follow, for r²SCAN+rVV10. The polarisation by the tetragonal route, against spontaneous ones inferred from Y-doped HfO2 films: 12% off on 3 values (mark 20%). This met our marks. That polarisation, against √3 times the remanent one of (111) HfO2 films with Ce, Y or Zr: 2.1 times as large on 5 values (mark 20%); the changes are 46% off; 2 of 2 go the right way. This missed our marks. A remanent value counts only the part of a film that is polar and switches."]}]}